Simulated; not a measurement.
{"formula": "C15H5NO9Ru3S", "space_group": "P-1", "property": "relaxed structure and formation energy", "method": {"name": "r²SCAN+rVV10", "program": "dft", "known_error": "On molecular and organic crystals with hydrogen in our tests, none with a Hubbard U, it put 14 formation energies 0.1 eV per atom below their measured enthalpies, and made volumes 5% too small, on average. Its competing phases and elements may have used any of our builds. Put on one zero, their energies agreed within 0.13 meV per atom in nine of ten, but about one magnetic run in fifty ended in another state."}, "notes": ["The hull is built from a list of measured and predicted phases of these elements, in the same method. Most of those were relaxed by a learned potential and then loosely by DFT, which in a few left the potential's cell as it was.", "In our tests the cohesive energies of 22 transition metals missed by 0.4 eV per atom on average, and a compound carries its elements' errors in proportion.", "The cohesive energy is relative to free atoms, and not to free molecules.", "An organic compound can lie far above the hull and still keep, since its bonds change only over high barriers.", "The groups are judged by their atoms' distances, and leave out bonds to metals.", "A label such as H1 counts that element's sites, in the structure's order.", "The formation energy is relative to N₂ molecules, H₂ molecules, hcp Ru, graphite, O₂ molecules and orthorhombic S₈.", "Our list of phases has no other structure of this formula, so none was compared.", "In a crystal of molecules, the gap in r²SCAN+rVV10 was typically 35 to 45% narrower than by G₀W₀ in our tests."], "values": {"formation_energy_eV_per_atom": -0.436, "energy_above_hull_meV_per_atom": 247, "cohesive_energy_eV_per_atom": 5.76, "band_gap_eV": 2.26, "gap_is_direct": true, "least_direct_gap_eV": 2.26, "density_g_per_cm3": 2.34, "volume_Å3_per_atom": 14.17, "magnetic_order": "none", "covalent_groups_of_non_metals_per_formula_unit": {"C6H5N": 1, "CO": 9}, "dimensions_of_bonding": 0, "is_polar": false, "nearest_neighbours_Å": {"H–C": 1.08, "C–O": 1.14, "C–C": 1.39, "N–C": 1.41, "Ru–C": 1.88, "Ru–S": 2.38}, "neighbours": {"N": "1 C at 1.41 Å and 3 Ru (2 at 2.08 and 1 at 2.14 Å)", "H1, H2, H3, H4 and H5": "1 C at 1.08 to 1.09 Å", "Ru1 and Ru2": "3 C at 1.88 to 1.92 Å, 1 N at 2.08 Å, 1 S at 2.38 to 2.39 Å and 1 Ru at 2.72 to 2.74 Å", "Ru3": "3 C (1 at 1.89, 1 at 1.90 and 1 at 1.91 Å), 1 N at 2.14 Å, 1 S at 2.42 Å and 2 Ru at 2.72 and 2.74 Å", "C1, C2, C5, C6, C11, C12, C13, C14 and C15": "1 O at 1.14 to 1.15 Å and 1 Ru at 1.88 to 1.92 Å (O–C–Ru 174 to 179°)", "C3, C4, C7, C9 and C10": "1 H at 1.08 to 1.09 Å and 2 C at 1.39 to 1.40 Å (C–C–C 119 to 121°)", "C8": "2 C at 1.40 Å and 1 N at 1.41 Å", "O1, O2, O3, O4, O5, O6, O7, O8 and O9": "1 C at 1.14 to 1.15 Å", "S": "3 Ru (1 at 2.38, 1 at 2.39 and 1 at 2.42 Å)"}, "lowest_mixture_of_other_formulas": [{"formula": "C", "share_of_atoms": 0.324}, {"formula": "NH4HCO3", "space_group": "Pccn", "share_of_atoms": 0.294, "formation_energy_eV_per_atom": -0.965, "structure_is_from": "the Materials Project"}, {"formula": "CO2", "space_group": "Pa-3", "share_of_atoms": 0.265, "formation_energy_eV_per_atom": -1.384, "structure_is_from": "the Materials Project"}, {"formula": "Ru", "share_of_atoms": 0.073}, {"formula": "RuS2", "space_group": "Pa-3", "share_of_atoms": 0.044, "formation_energy_eV_per_atom": -0.74, "structure_is_from": "the Materials Project"}], "energy_above_that_mixture_meV_per_atom": 247}, "structure": {"cell": {"a": 9.455, "b": 9.973, "c": 10.382, "alpha": 93.06, "beta": 93.12, "gamma": 98.92}, "sites": [["N", "2i", 0.2255, 0.2409, 0.3059], ["H", "2i", 0.0256, 0.6039, 0.3703], ["H", "2i", 0.0167, 0.3564, 0.4002], ["H", "2i", 0.1434, 0.3344, 0.8005], ["H", "2i", 0.3574, 0.2371, 0.7375], ["H", "2i", 0.4, 0.1987, 0.5077], ["Ru", "2i", 0.1386, 0.0452, 0.2324], ["Ru", "2i", 0.2392, 0.3807, 0.1636], ["Ru", "2i", 0.4071, 0.1888, 0.2117], ["C", "2i", 0.0508, 0.4188, 0.1424], ["C", "2i", 0.0581, 0.9412, 0.7788], ["C", "2i", 0.0688, 0.3537, 0.6039], ["C", "2i", 0.0928, 0.3327, 0.4744], ["C", "2i", 0.1153, 0.8658, 0.1493], ["C", "2i", 0.138, 0.9685, 0.3974], ["C", "2i", 0.1626, 0.3183, 0.6996], ["C", "2i", 0.2113, 0.2743, 0.438], ["C", "2i", 0.2824, 0.2638, 0.6641], ["C", "2i", 0.3072, 0.2425, 0.5346], ["C", "2i", 0.3112, 0.4725, 0.0183], ["C", "2i", 0.3086, 0.5377, 0.2762], ["C", "2i", 0.447, 0.0333, 0.2956], ["C", "2i", 0.4588, 0.6775, 0.6893], ["C", "2i", 0.4668, 0.8316, 0.9212], ["O", "2i", 0.0654, 0.5622, 0.8704], ["O", "2i", 0.1056, 0.7577, 0.1035], ["O", "2i", 0.1419, 0.9236, 0.4961], ["O", "2i", 0.1753, 0.9253, 0.7874], ["O", "2i", 0.3476, 0.6346, 0.3403], ["O", "2i", 0.3596, 0.5209, 0.9301], ["O", "2i", 0.3793, 0.5977, 0.6285], ["O", "2i", 0.3973, 0.8436, 0.0068], ["O", "2i", 0.4823, 0.9448, 0.3488], ["S", "2i", 0.2112, 0.1636, 0.0477]], "relaxed_in": "r²SCAN+rVV10", "before_relaxation": {"source": "a measured one from the Crystallography Open Database", "space_group": "P-1", "cell": {"a": 9.585, "b": 10.151, "c": 10.555, "alpha": 92.32, "beta": 93.21, "gamma": 98.84}, "sites": [["N", "2i", 0.224, 0.2349, 0.3037], ["H", "2i", 0.0099, 0.6067, 0.3851], ["H", "2i", 0.0301, 0.3528, 0.4029], ["H", "2i", 0.1445, 0.3379, 0.7765], ["H", "2i", 0.3414, 0.242, 0.7222], ["H", "2i", 0.3826, 0.2027, 0.5103], ["Ru", "2i", 0.1413, 0.0452, 0.2325], ["Ru", "2i", 0.2389, 0.3721, 0.1624], ["Ru", "2i", 0.4042, 0.1862, 0.2126], ["C", "2i", 0.0515, 0.4131, 0.1419], ["C", "2i", 0.0569, 0.9436, 0.7773], ["C", "2i", 0.0699, 0.3537, 0.5938], ["C", "2i", 0.0932, 0.3291, 0.4676], ["C", "2i", 0.1182, 0.8691, 0.1487], ["C", "2i", 0.1406, 0.9663, 0.3965], ["C", "2i", 0.1613, 0.3214, 0.6899], ["C", "2i", 0.2093, 0.2695, 0.4348], ["C", "2i", 0.2776, 0.2645, 0.6574], ["C", "2i", 0.3014, 0.2402, 0.5311], ["C", "2i", 0.3087, 0.4639, 0.0175], ["C", "2i", 0.3092, 0.5266, 0.2729], ["C", "2i", 0.4479, 0.0313, 0.2925], ["C", "2i", 0.4611, 0.6835, 0.6873], ["C", "2i", 0.4688, 0.8293, 0.92], ["O", "2i", 0.0612, 0.5667, 0.8692], ["O", "2i", 0.1072, 0.7651, 0.1019], ["O", "2i", 0.144, 0.9214, 0.4921], ["O", "2i", 0.171, 0.9299, 0.7842], ["O", "2i", 0.3497, 0.6195, 0.3358], ["O", "2i", 0.3539, 0.5135, 0.931], ["O", "2i", 0.3833, 0.6081, 0.6284], ["O", "2i", 0.3993, 0.8383, 0.0012], ["O", "2i", 0.4806, 0.9424, 0.3416], ["S", "2i", 0.2128, 0.161, 0.0521]]}}, "measured": ["Measured at 153 K: a = 9.585 Å, b = 10.151 Å, c = 10.555 Å, α = 92.32°, β = 93.21° and γ = 98.84° (Inorganic Chemistry, 1996; COD 4324003). The relaxed volume is 4.8% smaller. In the measured cell, the relaxed fractional coordinates put every atom but H within 0.17 Å of its measured place, and every H within 0.26 Å. A measured place of H is often rough, above all where it was found with X-rays, which hardly see H and put it too near the atom that it is bonded to."], "notes_on_the_results": {"notes": ["DFT reaches this structure both by itself and after a learned potential has taken the relaxation's first steps. No distortion of lower symmetry was looked for, except any that an order of spins or orbitals brings, so the crystal may be unstable against one.", "The strongest bonds, judged by their lengths, form separate Ru₃C₁₅O₉NH₅S groups, and the shortest contact between those is H–O at 2.46 Å. Between atoms other than H it is O–O at 2.91 Å.", "No moments survive from a start with parallel spins.", "The band gap is direct, at the zone-boundary point k = (0.5, −0.5, 0). The valence bands are as high at a point near k = (−0.53, 0.22, 0.13), to within 0.01 eV. Here k is in the reciprocal axes of the conventional cell."]}, "run_times": {"relaxation_and_ground_state": ["The learned potential PET-MAD, first guess at the structure, which DFT may not use (68 atoms): 38 s on 4 vCPUs (AMD EPYC).", "r²SCAN+rVV10 single point, 2 runs (68 atoms, 12 k-points, spin-polarised): 31 to 36 s each on 16 vCPUs (Intel Xeon).", "r²SCAN+rVV10 relaxation, 4 runs (68 atoms): from 32 s (8 k-points, 6 steps) to 71 s (12 k-points, 14 steps) on 16 vCPUs (Intel Xeon), summing to 3.1 min.", "r²SCAN+rVV10 single point with band energies, 2 runs (68 atoms, 12 k-points): 48 s (bands at 46 k-points) and 57 s (bands at 68 k-points) on 16 vCPUs (Intel Xeon).", "Together these used 98 vCPU-minutes."]}}